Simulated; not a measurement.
{"formula": "Ag2Ti4O9", "space_group": "C2/m", "property": "Seebeck coefficient against doping and temperature", "of": {"carriers": "electrons"}, "method": {"name": "Boltzmann equation at a constant relaxation time, on HSE06's bands with spin–orbit coupling, as our own script fitted them to its levels and r²SCAN's", "program": "The DFT code and BoltzTraP2 26.3.1", "known_error": "In our only tests with gaps over 1 eV in r²SCAN, on three oxides and TiCoSb, whose gaps reach 2.2 eV, it fell short of all 14 measured coefficients, typically by a third."}, "notes": ["BoltzTraP2 interpolated the bands from 79 k-points that symmetry leaves distinct, and misses further points near the edges by about 1 meV.", "Each mass is that of one parabolic band with as many electrons and the same conductivity or Seebeck coefficient.", "While one sign of carrier conducts, the coefficient depends on how the relaxation time changes with energy, and not on its length. The second set of values has scattering in proportion to the density of states, which in doped crystals missed measurements by more, nearly always falling short, and sometimes had the wrong sign.", "The highest power factor is sought among the dopings of 10¹⁷ to 10²¹ per cm³ that give the coefficient the carriers' own sign, and leave the Fermi level within 0.5 eV of the gap.", "Doping only moves the Fermi level in the static crystal's bands, which is crude at 10²¹ per cm³. Phonon drag and polarons are left out, and whether the crystal can be so doped or so heated isn't calculated.", "The remaining notes are on the crystal's structure and ground state.", "r²SCAN puts Cu's and Ag's filled d levels too high, so such a compound's gap is typically 0.8 to 1.5 eV too narrow, and can close."], "caution": "Some of these results are doubtful; see the notes after them.", "values": {"net_doping_per_cm3": [1e+18, 1e+19, 1e+20, 1e+21], "seebeck_coefficient_microvolt_per_K": {"300 K": [-664, -466, -265, -47], "600 K": [-696, -498, -298, -89], "900 K": [-728, -530, -331, -134]}, "seebeck_coefficient_with_scattering_by_density_of_states_microvolt_per_K": {"300 K": [-702, -504, -304, -67], "600 K": [-715, -516, -315, -86], "900 K": [-725, -527, -327, -114]}, "seebeck_coefficient_by_axis_microvolt_per_K": {"best conducting": {"300 K": [-666, -468, -267, -48], "600 K": [-696, -498, -297, -86], "900 K": [-724, -526, -327, -126]}, "second": {"300 K": [-598, -399, -197, 7], "600 K": [-676, -478, -284, -181], "900 K": [-824, -626, -434, -294]}, "third": {"300 K": [-627, -432, -242, -237], "600 K": [-990, -794, -599, -388], "900 K": [-984, -786, -586, -365]}}, "conductivity_over_relaxation_time_1e18_per_ohm_m_s": {"300 K": [0.0075, 0.075, 0.75, 7.3], "600 K": [0.0068, 0.068, 0.67, 5.7], "900 K": [0.0051, 0.051, 0.51, 4.1]}, "conductivity_over_relaxation_time_by_axis_1e18_per_ohm_m_s": {"best conducting": {"300 K": [0.022, 0.22, 2.2, 22], "600 K": [0.02, 0.2, 2.0, 17], "900 K": [0.015, 0.15, 1.5, 12]}, "second": {"300 K": [0.00067, 0.0067, 0.061, 0.19], "600 K": [0.00039, 0.0039, 0.037, 0.24], "900 K": [0.00035, 0.0035, 0.035, 0.33]}, "third": {"300 K": [1.3e-05, 0.00013, 0.0011, 0.012], "600 K": [3.4e-05, 0.00035, 0.0036, 0.073], "900 K": [0.0001, 0.001, 0.01, 0.14]}}, "fermi_level_above_the_conduction_band_bottom_eV": {"300 K": [-0.15, -0.09, -0.03, 0.09], "600 K": [-0.33, -0.21, -0.09, 0.07], "900 K": [-0.54, -0.36, -0.18, 0.03]}, "conductivity_mass_in_electron_masses": {"300 K": [3.8, 3.8, 3.8, 3.9], "600 K": [4.1, 4.1, 4.2, 4.9], "900 K": [5.5, 5.5, 5.6, 6.9]}, "seebeck_mass_in_electron_masses": {"300 K": [3.8, 3.7, 3.6, 1.6], "600 K": [2.4, 2.4, 2.3, 1.6], "900 K": [2.1, 2.1, 2.0, 1.7]}, "highest_power_factor_over_relaxation_time_1e10_W_per_m_K2_s": {"300 K": 6.2, "600 K": 7.9, "900 K": 8.5}, "doping_at_that_power_factor_per_cm3": {"300 K": 2e+20, "600 K": 3e+20, "900 K": 5e+20}, "seebeck_coefficient_at_that_power_factor_microvolt_per_K": {"300 K": -186, "600 K": -191, "900 K": -192}, "gap_of_these_bands_eV": 3.15}, "structure": {"cell": {"a": 17.558, "b": 3.721, "c": 12.132, "beta": 110.05}, "sites": [["Ag", "4i", 0.0187, 0, 0.38], ["Ag", "4i", 0.0599, 0, 0.1582], ["Ti", "4i", 0.2564, 0, 0.8363], ["Ti", "4i", 0.3017, 0, 0.6085], ["Ti", "4i", 0.3454, 0, 0.3818], ["Ti", "4i", 0.3854, 0, 0.1441], ["O", "4i", 0.144, 0, 0.8439], ["O", "4i", 0.1873, 0, 0.6333], ["O", "4i", 0.229, 0, 0.421], ["O", "4i", 0.2708, 0, 0.2058], ["O", "4i", 0.3189, 0, 0.9815], ["O", "4i", 0.3437, 0, 0.7662], ["O", "4i", 0.3881, 0, 0.5505], ["O", "4i", 0.4306, 0, 0.3348], ["O", "4i", 0.4813, 0, 0.136]], "relaxed_in": "r²SCAN", "starting_structure": "a calculated one from the Materials Cloud three-dimensional crystals database, as copied in the data set Massive Atomic Diversity"}, "ground_state": {"method": "r²SCAN", "program": "dft", "energy_above_hull_meV_per_atom": 20, "magnetic_order": "none"}, "notes_on_the_results": {"notes": ["The bands are r²SCAN's, corrected by a fit to HSE06's own levels at 48 k-points. Near the edges the fit misses a point that is left out of it by about 8 meV, on average.", "The bands have a gap of 3.15 eV, against a gap of 1.94 eV in r²SCAN with spin–orbit coupling.", "Within 0.3 eV of their bottom, the conduction bands have minima at the zone-boundary point k = (1, 0, 0) (one valley), at a point near k = (0.06, 0.34, −0.08) (2 valleys, 0.22 eV higher), at Γ (one valley, 0.24 eV higher) and at Γ (one valley, 0.29 eV higher). Here k is in the reciprocal axes of the conventional cell. Near the conduction band's bottom the fit misses one of HSE06's own levels by 34 meV, so a valley there may be only the fit's, and the electrons' masses and coefficients may be well off. Valleys with a barrier of under 15 meV between them count as one.", "The values without an axis are for grains of all orientations side by side. In so low a symmetry the axes are the conductivity's principal ones, which are found anew at each doping and temperature. It can conduct under 5% as well along the second and along the third as it does at best, so the coefficient there is of little use."]}, "run_times": {"this_property": ["r²SCAN+SOC single point with band energies, 4 runs (30 atoms, 36 k-points): from 23 s (bands at 6 k-points) to 56 s (bands at 36 k-points) on 16 vCPUs (AMD EPYC), summing to 2.6 min.", "Gaussian-process model of a hybrid's correction to the bands, 4 runs: 1 to 2 s each on 4 vCPUs (AMD EPYC), summing to 7 s.", "HSE06+SOC single point with band energies, 7 runs (30 atoms, 15 k-points, bands at 6 k-points, light settings): 1.7 to 2.0 min each on 32 vCPUs (AMD EPYC), summing to 12 min.", "BoltzTraP2, band interpolation and Boltzmann transport (30 atoms, 22 bands, 79 irreducible k-points): 4 s on 4 vCPUs (AMD EPYC).", "BoltzTraP2, band interpolation and search for valleys (30 atoms, 22 bands, 79 irreducible k-points): 2 s on 4 vCPUs (AMD EPYC).", "Together these used 7.3 vCPU-hours."]}}